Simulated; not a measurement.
{"formula": "RhSbSe", "space_group": "Pca2_1", "property": "relaxed structure and formation energy", "method": {"name": "r²SCAN", "program": "dft", "known_error": "On compounds other than oxides and halides in our tests, it missed measured formation enthalpies by 0.06 eV per atom and volumes by 1.6% on average. Its competing phases and elements may have used any of our builds. Put on one zero, their energies agreed within 0.13 meV per atom in nine of ten, but about one magnetic run in fifty ended in another state."}, "notes": ["A learned potential took the relaxation's first steps, and DFT finished it. No distortion of lower symmetry was looked for, except any that an order of spins or orbitals brings, so the crystal may be unstable against one.", "The values with spin–orbit coupling rest on a further run, with no atom moved. All the others leave it out.", "The hull is built from a list of measured and predicted phases of these elements, in the same method. Most of those were relaxed by a learned potential and then loosely by DFT, which in a few left the potential's cell as it was.", "In our tests the cohesive energies of 22 transition metals missed by 0.4 eV per atom on average, and a compound carries its elements' errors in proportion.", "The formation energy is relative to fcc Rh, rhombohedral Sb and trigonal Se."], "caution": "Some of these results are doubtful; see the notes after them.", "structure": {"cell": {"a": 6.228, "b": 6.228, "c": 6.218}, "sites": [["Rh", "4a", 0.0011, 0.2449, 0], ["Sb", "4a", 0.1207, 0.6283, 0.1209], ["Se", "4a", 0.1228, 0.1275, 0.3783]], "relaxed_in": "r²SCAN", "before_relaxation": {"source": "a calculated one from the Alexandria database", "space_group": "Pca2_1", "cell": {"a": 6.264, "b": 6.258, "c": 6.255}, "sites": [["Rh", "4a", 0.0023, 0.2436, 0], ["Sb", "4a", 0.122, 0.6278, 0.1217], ["Se", "4a", 0.1233, 0.1273, 0.3771]]}}, "values": {"formation_energy_eV_per_atom": -0.639, "energy_above_hull_meV_per_atom": 0, "cohesive_energy_eV_per_atom": 4.14, "band_gap_eV": 0.82, "gap_is_direct": false, "least_direct_gap_eV": 1.11, "density_g_per_cm3": 8.36, "volume_Å3_per_atom": 20.1, "magnetic_order": "none", "formation_energy_with_spin_orbit_eV_per_atom": -0.635, "band_gap_with_spin_orbit_eV": 0.8, "least_direct_gap_with_spin_orbit_eV": 1.07, "dimensions_of_bonding": 3, "is_polar": true, "nearest_neighbours_Å": {"Rh–Se": 2.56, "Rh–Sb": 2.6}, "neighbours": {"Rh": "3 Se (1 at 2.56, 1 at 2.57 and 1 at 2.58 Å) and 3 Sb (1 at 2.60 and 2 at 2.61 Å)", "Sb": "3 Rh (1 at 2.60 and 2 at 2.61 Å) and 1 Se at 2.62 Å [2 more Se at 3.50 to 3.51 Å]", "Se": "3 Rh (1 at 2.56, 1 at 2.57 and 1 at 2.58 Å) and 1 Sb at 2.62 Å"}, "shortest_distances_of_other_pairs_Å": {"Sb–Sb": 3.5}, "lowest_mixture_of_other_formulas": [{"formula": "RhSb2", "space_group": "P2_1/c", "share_of_atoms": 0.5, "formation_energy_eV_per_atom": -0.505, "structure_is_from": "the Materials Project"}, {"formula": "RhSe2", "space_group": "Pnma", "share_of_atoms": 0.5, "formation_energy_eV_per_atom": -0.517, "structure_is_from": "the Materials Project"}], "energy_above_that_mixture_meV_per_atom": -129}, "measured": ["Measured on RhSbSe (pyrite-type derivative): density 8.56 g/cm³ (298 K, ordered, X-ray density)."], "notes_on_the_results": {"notes": ["Through its 3 Se, Rh shares corners with 6 Rh (Rh–Se–Rh 116 to 117°). That count leaves out Sb.", "Another structure of this formula, one from the Materials Project in space group P2_13, lies 2 meV per atom above the crystal, which counts as a tie, and has nearly the same volume.", "No moments survive from a start with parallel spins.", "The band gap is indirect, from a point near k = (0.34, 0.34, 0) to Γ. The least direct gap lies at a point near k = (0, 0.22, 0). Here k is in the reciprocal axes of the conventional cell.", "Without spin–orbit coupling, a narrow gap in r²SCAN of a compound of Sb, Te, Hg or Tl can be too wide as well as too narrow."]}, "run_times": {"relaxation_and_ground_state": ["The learned potential PET-MAD, first guess at the structure, which DFT may not use (12 atoms): 16 s on 4 vCPUs (AMD EPYC).", "r²SCAN single point, 4 runs (12 atoms): from 12 s (54 k-points) to 33 s (6×6×6 k-mesh) on 4 vCPUs (AMD EPYC), summing to 88 s.", "r²SCAN relaxation (12 atoms, 96 k-points, 6 steps): 14 s on 16 vCPUs (AMD EPYC).", "r²SCAN single point with band energies (12 atoms, 96 k-points, bands at 92 k-points): 13 s on 16 vCPUs (AMD EPYC).", "r²SCAN single point with band energies, 2 runs (12 atoms, 96 k-points): 22 s (bands at 15 k-points) and 28 s (bands at 46 k-points) on 4 vCPUs (AMD EPYC).", "r²SCAN+SOC single point with band energies (12 atoms, 54 k-points, bands at 16 k-points): 24 s on 16 vCPUs (AMD EPYC).", "Together these used 24 vCPU-minutes."]}}